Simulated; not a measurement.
{"formula": "GdTaO4", "space_group": "C2/c", "property": "vacancy", "of": {"defect": "Gd vacancy", "charge": 0}, "method": {"name": "r²SCAN supercell, relaxed in a fixed cell", "program": "dft", "known_error": "In 25 pure metals the vacancy's energy was 0.3 eV from the measured one on average and up to 1.1 eV off, and five vacancies other than O's in compounds with a gap were 0.2 to 1.1 eV too low; no alloy or metallic compound was checked, and of magnetic compounds only two oxides, whose O vacancies were 0.3 and 0.9 eV too high."}, "notes": ["It is in an antiferromagnetic supercell of 72 atoms that repeats every 10.2 Å.", "In the compound the chemical potential of Gd is at most its element's, and wherever it is lower, the vacancy costs less by as much.", "Only the neutral defect was calculated, though in a crystal with a gap a charged one may cost less.", "The values leave out spin–orbit coupling.", "The remaining notes are on the crystal's structure and ground state.", "In a wide-gap oxide of Ti, V, Nb, Ta, Mo or W, the gap in r²SCAN is typically 0 to 15% below the measured edge of absorption, by our tests.", "r²SCAN can choose the wrong magnetic order, or give one to a crystal that really has none."], "caution": "Some of these results are doubtful; see the notes after them.", "structure": {"cell": {"a": 7.053, "b": 11.089, "c": 5.087, "beta": 130.35}, "sites": [["Gd", "4e", 0, 0.1317, 0.25], ["Ta", "4e", 0, 0.6006, 0.25], ["O", "8f", 0.1547, 0.2916, 0.6608], ["O", "8f", 0.2394, 0.4685, 0.2074]], "relaxed_in": "r²SCAN", "starting_structure": "a calculated one from the Materials Project"}, "values": {"formation_energy_with_its_atom_put_in_its_element_eV": 15.01, "the_same_with_no_atom_moved_eV": 16.71, "element_as": "ferromagnetic hcp Gd (space group P6_3/mmc)", "change_of_net_moment_muB": 6.0}, "ground_state": {"method": "r²SCAN", "program": "dft", "energy_above_hull_meV_per_atom": 0, "magnetic_order": "antiferromagnetic"}, "notes_on_the_results": {"notes": ["Relaxing moves the nearest atoms: 8 O by between 0.46 Å inwards and 0.24 Å outwards. That counts only the distance from the site, and the whole move is up to 1.22 Å. The distances that shorten by 0.4 Å or more, to under 3.6 Å, are 1 O–O from 2.85 to 1.32 Å, 1 Gd–O from 3.98 to 3.06 Å, 1 O–Ta from 4.21 to 3.33 Å and 1 O–O from 4.24 to 3.56 Å.", "The crystal's gap in r²SCAN is 4.59 eV, and the vacancy leaves 1.0 empty states in it, about 1.3 eV above the valence band, and 2.0 empty states in it, about 4.2 eV above the valence band. Further empty levels lie down to about 0.2 eV under the conduction band, and its filled levels lie up to about 0.3 eV above the valence band.", "Many real oxides, nitrides and halides trap a hole on one or two anions beside a cation's vacancy, and a functional without exact exchange tends to spread it. So such a vacancy's empty levels may lie much deeper in the gap, and nothing here shows that it is a shallow acceptor.", "A learned potential (PET-OMat) gave DFT its first guess. It also pushed the atoms around this vacancy to look for other minima, and the lowest that it reached in that way led DFT to a higher form. Four further starting structures for DFT had a new bond between two of the vacancy's anions. One of those gave the lowest form. Also relaxed: the same site from a starting structure with bonded anions, 0.07 eV higher (its largest move is O's 1.80 Å, its shortest new contact is O–O at 1.33 Å and its highest filled level lies about 0.4 eV above the valence band); the same site from a pushed guess, 0.42 eV higher (its largest move is O's 1.18 Å and its shortest new contact is O–O at 1.47 Å); the same site from a starting structure with bonded anions, 0.56 eV higher (its largest move is O's 1.37 Å and its shortest new contact is O–O at 1.33 Å); the same site from its first guess, 0.73 eV higher."]}, "run_times": {"this_property": ["The learned potential PET-OMat, relaxations of a supercell with a vacancy (71 atoms, 1 defect position): 66 s on 16 vCPUs (AMD EPYC).", "r²SCAN relaxation in a fixed cell, 7 runs (9 k-points, spin-polarised): from 1.9 min (72 atoms, 6 steps) to 4.7 min (71 atoms, 19 steps) on 16 vCPUs (AMD EPYC), summing to 25 min.", "r²SCAN single point, 5 runs (71 atoms, spin-polarised): from 53 s (9 k-points) to 2.5 min (24 k-points) on 16 vCPUs (AMD EPYC), summing to 8.2 min.", "r²SCAN single point, 2 runs (12 atoms, spin-polarised): 43 s (144 k-points) and 53 s (54 k-points) on 4 vCPUs.", "Together these used 9.3 vCPU-hours.", "Its runs, timed or not, include those on the perfect crystal, but not any shared ones behind its element's energy."]}}